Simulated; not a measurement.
{"formula": "Hf4AgIn", "space_group": "Cmmm", "property": "electric field gradients and quadrupole couplings", "method": {"name": "r²SCAN", "program": "dft", "known_error": "In our tests on 74 crystals, 83 quadrupole couplings of various elements lay typically 10% from the measured ones, and within 25% four times in five, though small ones can be far off."}, "notes": ["The gradients are for atoms at rest. Vzz is the tensor's principal value of largest size. A coupling is the size of eQVzz/h, for the isotope's tabulated quadrupole moment Q (Stone, IAEA, INDC(NDS)-0833, 2021). A site's number counts its element's sites in the structure's order.", "Spin–orbit coupling is left out, which can move the gradients at and beside Hf and In. In our tests it moved some heavy elements' by next to nothing, and Bi's in Bi₂Se₃ by over half."], "caution": "Some of these results are doubtful; see the notes after them.", "values": {"sites": {"Hf1": {"Vzz_1e21_V_per_m2": 3.43, "asymmetry": 0.48, "isotope": "177Hf", "quadrupole_coupling_size_MHz": 279, "highest_NQR_line_MHz": 58.4}, "Hf2": {"Vzz_1e21_V_per_m2": 3.87, "asymmetry": 0.34, "isotope": "177Hf", "quadrupole_coupling_size_MHz": 315, "highest_NQR_line_MHz": 66.7}, "Ag": {"Vzz_1e21_V_per_m2": -9.6, "asymmetry": 0.01}, "In": {"Vzz_1e21_V_per_m2": -13.2, "asymmetry": 0.02, "Vzz_axis": "along b", "isotope": "115In", "quadrupole_coupling_size_MHz": 247, "highest_NQR_line_MHz": 41.2}}}, "structure": {"cell": {"a": 4.342, "b": 13.483, "c": 4.339}, "sites": [["Hf", "4i", 0, 0.3298, 0], ["Hf", "4j", 0, 0.1691, 0.5], ["Ag", "2a", 0, 0, 0], ["In", "2c", 0.5, 0, 0.5]], "relaxed_in": "r²SCAN", "starting_structure": "a calculated one from the Alexandria database"}, "ground_state": {"method": "r²SCAN", "program": "dft", "energy_above_hull_meV_per_atom": 26, "magnetic_order": "none"}, "notes_on_the_results": {"notes": ["By Löwdin's projections, In's p orbital along the axis of Vzz holds 0.97 electrons, and the two across it 0.86 each on average. These counts move charge from anions to cations, so they compare only between sites with like neighbours, and to about 0.03 electron. In our tests an imbalance of under 0.2 electron followed the gradient poorly.", "At Hf1, Hf2 and Ag, a coarser mesh of k-points may change the gradient by up to a quarter, or by 0.04 × 10²¹ V/m² where it is small.", "The remaining notes are on the crystal's structure and ground state.", "Started from a learned potential's guess instead, DFT relaxes the crystal into another form, with space group Cmmm and 21.39 Å³ per atom, which is 14 meV per atom lower.", "Another structure of this formula, one from Alexandria in space group Cmmm too, with much the same sites, lies 14 meV per atom below the crystal."]}, "run_times": {"this_property": ["r²SCAN single point with electric field gradients, 2 runs (6 atoms): 16 s (1,536 k-points) and 29 s (3,200 k-points) on 16 vCPUs (AMD EPYC).", "r²SCAN single point (6 atoms, 672 k-points): 37 s on 4 vCPUs (AMD EPYC).", "Together these used 14 vCPU-minutes."]}}